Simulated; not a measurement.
{"formula": "CaMg3Zn3", "space_group": "P6_3/m", "property": "relaxed structure and formation energy", "method": {"name": "r²SCAN", "program": "dft", "known_error": "On alloys and other crystals with few anions or none in our tests, it missed measured formation enthalpies by 0.05 eV per atom and volumes by 1.5% on average. Its competing phases and elements may have used any of our builds. Put on one zero, their energies agreed within 0.13 meV per atom in nine of ten, but about one magnetic run in fifty ended in another state."}, "notes": ["A learned potential took the relaxation's first steps, and DFT finished it. No distortion of lower symmetry was looked for, except any that an order of spins or orbitals brings, so the crystal may be unstable against one.", "The hull is built from a list of measured and predicted phases of these elements, in the same method. Most of those were relaxed by a learned potential and then loosely by DFT, which in a few left the potential's cell as it was.", "The states at the Fermi level are averaged over about 0.1 eV.", "The formation energy is relative to fcc Ca, hcp Mg and hcp Zn.", "Our list of phases has no other structure of this formula, so none was compared."], "structure": {"cell": {"a": 8.478, "c": 4.608}, "sites": [["Ca", "2c", "1/3", "2/3", 0.25], ["Mg", "6h", 0.2547, 0.0239, 0.25], ["Zn", "6h", 0.4696, 0.4008, 0.25]], "relaxed_in": "r²SCAN", "before_relaxation": {"source": "a calculated one from the Alexandria database", "space_group": "P6_3/m", "cell": {"a": 8.399, "c": 4.769}, "sites": [["Ca", "2c", "1/3", "2/3", 0.25], ["Mg", "6h", 0.2426, 0.0138, 0.25], ["Zn", "6h", 0.4703, 0.3956, 0.25]]}}, "values": {"formation_energy_eV_per_atom": -0.117, "energy_above_hull_meV_per_atom": 65, "cohesive_energy_eV_per_atom": 1.78, "band_gap_eV": 0.0, "states_at_fermi_level_per_eV_per_atom": 0.42, "unenhanced_sommerfeld_coefficient_mJ_per_K2_per_mol_of_atoms": 1.0, "density_g_per_cm3": 3.58, "volume_Å3_per_atom": 20.49, "magnetic_order": "none", "dimensions_of_bonding": 3, "is_polar": false, "nearest_neighbours_Å": {"Zn–Zn": 2.74, "Mg–Zn": 2.75, "Ca–Zn": 3.0}, "neighbours": {"Ca": "9 Zn (3 at 3.00 and 6 at 3.06 Å) and 3 Mg at 3.41 Å", "Mg": "4 Zn (1 at 2.75, 1 at 2.78 and 2 at 2.90 Å), 4 Mg at 3.09 Å and 1 Ca at 3.41 Å", "Zn": "2 Zn at 2.74 Å, 4 Mg (1 at 2.75, 1 at 2.78 and 2 at 2.90 Å) and 3 Ca (1 at 3.00 and 2 at 3.06 Å)"}, "lowest_mixture_of_other_formulas": [{"formula": "CaMgZn5", "space_group": "Pnma", "share_of_atoms": 0.5, "formation_energy_eV_per_atom": -0.263, "structure_is_from": "Alexandria"}, {"formula": "CaMg2Zn", "space_group": "Cmcm", "share_of_atoms": 0.286, "formation_energy_eV_per_atom": -0.175, "structure_is_from": "OQMD"}, {"formula": "Mg", "share_of_atoms": 0.214}], "energy_above_that_mixture_meV_per_atom": 65}, "notes_on_the_results": {"notes": ["No lower state came from starting with parallel spins."]}, "run_times": {"relaxation_and_ground_state": ["The learned potential PET-MAD, first guess at the structure, which DFT may not use (14 atoms): 15 s on 4 vCPUs (AMD EPYC).", "r²SCAN single point, 2 runs (14 atoms): 11 s (200 k-points, light settings) and 21 s (45 k-points, spin-polarised) on 4 vCPUs (AMD EPYC).", "r²SCAN single point, 3 runs (14 atoms): from 7 s (396 k-points) to 9 s (200 k-points, spin-polarised, light settings) on 16 vCPUs (AMD EPYC), summing to 24 s.", "r²SCAN relaxation (14 atoms, 200 k-points, 6 steps): 9 s on 16 vCPUs (AMD EPYC).", "r²SCAN single point with band energies (14 atoms, 225 k-points, bands at 108 k-points): 11 s on 16 vCPUs (AMD EPYC).", "Together these used 15 vCPU-minutes."]}}